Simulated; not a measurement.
{"formula": "Sc6CoIr5", "space_group": "Cmmm", "property": "magnetocrystalline anisotropy and orbital moments", "method": {"name": "r²SCAN with spin–orbit coupling, in the projected form, by second variation, summed by tetrahedra", "program": "dft", "known_error": "On 20 ferromagnetic metals in our tests, given their measured structures and orders, it had the measured easy direction for 16 and the anisotropy constant within a factor of two for 10, but another order can reverse its sign. r²SCAN has no unique form for spins that can tilt. On 60 random magnets with small cells, in the DFT code but with smearing, older PAW data and coarser k-meshes, the spin–orbit part in its multicollinear form, which we trust less, differed from the projected form's by a median of 21%, and had the other sign for 6. In the projected form, second variation came within 10% of self-consistent runs for 56 of the 58 of those that had both."}, "notes": ["With so heavy an element, second variation can be a third off a self-consistent result.", "The anisotropy is for 0 K, and includes the dipolar energy. We haven't tested the orbital moments against measurements.", "An element's sites are numbered as they come in the structure.", "The remaining notes are on the crystal's structure and ground state.", "r²SCAN can give a metal moments that are too large, or that the real one lacks, and can choose the wrong order."], "values": {"anisotropy_constant_MJ_per_m3": 0.2, "anisotropy_energy_meV_per_magnetic_atom": 0.24, "easy_axis": "a", "hard_axis": "c", "direction_is_clear_of_the_k_point_error": false, "orbital_moments_μB": {"spins along a": {"Sc1": -0.006, "Sc2": -0.005, "Co": 0.039, "Ir1": 0.013, "Ir2": 0.017, "Ir3": 0.007}, "spins along b": {"Sc1": -0.007, "Sc2": -0.004, "Co": 0.04, "Ir1": 0.016, "Ir2": 0.017, "Ir3": 0.009}}}, "structure": {"cell": {"a": 4.533, "b": 13.598, "c": 6.398}, "sites": [["Sc", "4k", 0, 0, 0.2464], ["Sc", "8n", 0, 0.3346, 0.2478], ["Co", "2b", 0.5, 0, 0], ["Ir", "2c", 0.5, 0, 0.5], ["Ir", "4i", 0, 0.1659, 0], ["Ir", "4j", 0, 0.167, 0.5]], "relaxed_in": "r²SCAN", "starting_structure": "a calculated one from the Alexandria database"}, "ground_state": {"method": "r²SCAN", "program": "dft", "energy_above_hull_meV_per_atom": 0, "magnetic_order": "ferromagnetic"}, "notes_on_the_results": {"notes": ["Spin–orbit coupling is added to the collinear state by second variation. In r²SCAN the spin moments within atomic spheres are Sc1 −0.10, Sc2 −0.07, Co 1.41, Ir2 0.11, Ir3 −0.05 μB.", "The easiest direction comes out as a. Spins along b cost 0.24 meV per magnetic atom more, and along c, the hardest, 6.08. The barrier between the first two is K = 0.20 MJ/m³, to within about 0.11 from the k-points and how they are summed. K is too near its error, so which direction is easier isn't settled.", "In meV per magnetic atom, the energy along b less that along a is made of +0.219 from spin–orbit coupling in second variation with smearing, +0.022 from removing the smearing and +0.001 from the dipolar fields between the atoms (without a sample's shape). Half the change in each element's spin–orbit energy is Sc −0.006, Co +0.006, Ir +0.142. That splits what two elements cause together equally between them, and would add up to the first part if second order were exact. Here the shares add up to +0.142, which is far from it, so they are at best a rough guide to which element causes the anisotropy.", "Orbital moments are means over a site's atoms, projected on orthogonalised (Löwdin) atomic orbitals, in second variation, and positive where parallel to the atom's spin.", "The dipolar part is summed over the spin density of the run without spin–orbit coupling. It leaves out each atom's field on itself, taking an atom to be all the points that lie nearest to it.", "In its projected form, r²SCAN sees the spin density only along the direction that is being tested, so a tilt of the spins away from that direction has no exchange field.", "The finest k-mesh has 8,100 points. The directions' energies are summed on it by tetrahedra, which have no smearing but converge more slowly with the k-mesh. The density, the spin and orbital moments and the elements' shares have a Gaussian smearing of 0.1 eV. The PAW data and the cutoff, of 627 eV, are the defaults of the DFT code."]}, "run_times": {"this_property": ["r²SCAN single point (12 atoms, 300 k-points, spin-polarised): 29 s on 8 vCPUs (Intel Xeon).", "NumPy and SciPy, dipolar sum over the spin density: 4 s on 8 vCPUs (Intel Xeon).", "r²SCAN single point with force-theorem magnetic anisotropy, continued from the converged state, 2 runs (12 atoms, 300 k-points, spin-polarised): 4.7 min (2,400-point k-mesh for the non-self-consistent bands) and 13 min (8,100-point k-mesh for the non-self-consistent bands) on 8 vCPUs (Intel Xeon).", "Together these used 2.4 vCPU-hours."]}}